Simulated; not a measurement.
{"formula": "Zr2Ni9Cu", "space_group": "P4/mmm", "property": "orbital make-up of the electronic states", "method": {"name": "r²SCAN, with Löwdin's projections of the states", "program": "our DFT code", "known_error": "In our tests on 61 crystals, our DFT code and VASP agreed within 0.05 eV on a centre and 1 point on a share nine times in ten, but another choice of orbitals often changes a share by 10 to 60% of itself, and typically moves a centre by 0.1 eV, or by 0.3 for an early metal's d and 0.7 for a metal's p."}, "notes": ["Our DFT code projects the states on free atoms' orbitals, made orthogonal by Löwdin's method, and our own script averages over energy, so counts and shares are approximate.", "A shell's centre is the mean energy of the middle 80% of its filled states, over all its element's atoms, and its marks are the means around their 10% and 90% points. Its count includes its share of the bonds, so a formally empty shell has one too.", "Energies are from the Fermi level, and states are counted down to −12 eV, or −17 for Zr 4d. A shell may have gaps between its marks, so its centre is a mean and needn't be a level. Weight in a distant band can pull a mark far out, and the centre too.", "Densities of states are of both spins, and are converged to about 5%, except beside narrow peaks and in dips. Those at the Fermi level are averaged over about 0.1 eV, so beside a steep edge they take in its tail.", "The rest of the states lies in shells that aren't named, such as most elements' outer s, or in no orbital, as between the atoms. Most metals' empty p shells aren't projected on, so their neighbours' counts and shares take in part of that weight.", "The remaining notes are on the crystal's structure and ground state.", "r²SCAN can give a metal moments that are too large, or that the real one lacks, and can choose the wrong order."], "values": {"filled_shells": {"Zr 4d": {"electrons_per_atom": 3.3, "centre_eV": -3.11, "lower_mark_eV": -4.8, "upper_mark_eV": -1.1}, "Ni 3d": {"electrons_per_atom": 8.9, "centre_eV": -1.94, "lower_mark_eV": -3.6, "upper_mark_eV": -0.6}, "Cu 3d": {"electrons_per_atom": 9.8, "centre_eV": -2.71, "lower_mark_eV": -4.2, "upper_mark_eV": -0.9}}, "states_at_the_fermi_level_per_eV_per_atom": 0.53, "mean_states_per_eV_per_atom_in_ranges_from_the_fermi_level": {"−1.5 to 0 eV": 1.9, "−0.3 to 0 eV": 0.79, "0 to 0.3 eV": 0.52, "0 to 1.5 eV": 0.56}, "shares_at_the_fermi_level_percent": {"Ni 3d": 71, "Zr 4d": 8, "Cu 3d": 5, "the rest": 16}, "states_at_the_fermi_level_per_eV_per_atom_of_its_element": {"Zr 4d": 0.26, "Ni 3d": 0.5, "Cu 3d": 0.31}}, "structure": {"cell": {"a": 3.681, "c": 10.744}, "sites": [["Zr", "2g", 0, 0, 0.3235], ["Ni", "1c", 0.5, 0.5, 0], ["Ni", "2e", 0, 0.5, 0.5], ["Ni", "2h", 0.5, 0.5, 0.3283], ["Ni", "4i", 0, 0.5, 0.1522], ["Cu", "1a", 0, 0, 0]], "relaxed_in": "r²SCAN", "starting_structure": "a calculated one from the Alexandria database"}, "ground_state": {"method": "r²SCAN", "program": "our DFT code", "energy_above_hull_meV_per_atom": 83, "magnetic_order": "ferromagnetic"}, "notes_on_the_results": {"notes": ["Within 1.5 eV of the Fermi level the density of states, per eV and atom and averaged over about 0.1 eV, is highest (2.89) at the lower end of that range. Within 1.5 eV of the Fermi level it is lowest (0.070) at +0.65 eV."]}, "run_times": {"this_property": ["Our DFT code, r²SCAN single point with density of states (12 atoms, 400 k-points, 1,944-point k-mesh for the density of states, spin-polarised): 87 s on 16 vCPUs (Intel Xeon)."]}}